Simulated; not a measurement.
{"step": "H2* → 2 H*", "covered_by": "N(CH3)2*, 3 in the cell, or 2.7 a nm²", "face": "Mo(110)", "about": "Part of a network of reactions for the thermal atomic layer deposition of Mo on itself. The slab was cut from the crystal at rev-vdW-DF2's lattice (a = 3.149 Å), and is 6.7 Å thick, with its lowest 50% of atoms held. In rev-vdW-DF2's tests of this slab with Cl, CO and an adatom, a finer k-mesh than the energies' moved an energy of adsorption by up to 0.03 eV (1.5%), a wider cell (where the site was the same) by 0.02 eV (0.8%), and more held layers by 0.02 eV (0.9%), where the percentages are of those energies' mean size. ", "method": "Plane-wave PAW DFT in our DFT code. rev-vdW-DF2 made the structures and vibrations, from starts that learned potentials proposed, and r²SCAN+rVV10, optB88-vdW and RPBE are single points on those structures. optB88-vdW is close kin to rev-vdW-DF2, so their agreement shows little. RPBE has no dispersion, so it binds large fragments too weakly, to the slab and to each other. A star marks what is adsorbed. Energies are electronic, with no zero-point energy unless they say so. PET-MAD ran with D3 dispersion. The slab is Mo64, with its lowest 32 atoms held, in a cell of 1.12 nm² by 22.5 Å, with a dipole correction. Its k-mesh is 2×2 shifted for structures and 3×3 for energies, which are extrapolated from a Gaussian smearing of 0.2 eV. Each energy had a search for lower electronic states. rev-vdW-DF2's also tested for a magnet, and the other methods have spin only where it found one. In a bond or a structure the slab's atoms are marked (s) and the layer's (l), and z is from the slab's highest atom under the layer alone. Atoms count as bonded within 1.22 times the sum of their covalent radii plus 0.1 Å, and hollows of different stacking aren't told apart. Wavenumbers are with the slab held still, so by the reduced mass the stretch of a bond to one of its atoms is too low, by up to about half where that atom is much the lighter. The layer is held still too, so the stretch of a heavy atom's bond to one of its light atoms can be several times too low. The layer's copies are spectators, and whatever the equation names is added to them. Every structure has that same count, which stay whole on the slab but are arranged anew, and its energy is taken against the layer alone, as its own search arranged it, which needn't be the lowest way. What is added can squeeze the spectators into the rest of a small cell, which can cost more than on a wide face at this coverage. Only a metal atom that is added, bare or in a complex, may bond to spectators, and not if one of its ligands is their like. Any other bond to one counts as another species, and so as another step. Whether such a layer would form, or last at a process's temperature, isn't tested here. Each reactant and product is at its lowest found, in a cell of its own with the whole layer. But H2* was sought by landing the free molecule, so a lower form may lie behind a barrier. A path may pass through such a form, and the values still count from the given one.", "the_layer_alone_in_rev-vdW-DF2": {"copies_by_their_bonds": {"N to 2 Mo": 3}}, "search": "The learned potential PET-MAD began 18 scans and 40 guesses with the bonds half made, tried tops in 112 further arrangements of the spectators, and refined the lowest. DFT tried 3 of its lowest paths, and a lower one may exist. Moves between sites, of the spectators too, are taken to be faster than the step.", "known_errors": ["Against 15 barriers of small molecules on Ru, Rh, Ir and NiAl, derived from measurements (three are those of functionals that match molecular beams, one of them RPBE), the mean absolute error was 0.41 eV (46% of the mean size) in rev-vdW-DF2, 0.50 (55%) in r²SCAN+rVV10, 0.35 (39%) in optB88-vdW and 0.16 (18%) in RPBE. On average rev-vdW-DF2 put the 7 from the gas 0.56 eV (77%) too low, the 5 splittings on the surface 0.29 eV (31%) too low and the 3 recombinations 0.28 eV (22%) too high. In rev-vdW-DF2, 29 differences between them of over 0.2 eV (0.87 on average) were 58% off, and 86% had the right sign. So rev-vdW-DF2 missed our pass mark (0.2 eV and 25%, with differences under 50% off and 85% right in sign). RPBE met it. Trends between faces are barely tested. No measured case had a halogen, a precursor or a large ligand, or was on Mo or a silicide.", "That check is of clean faces. Among spectators only two values were checked, water's binding among O on Ru and CO's barrier to burning among O on Rh (with 0.44 of a layer, against the measured 0.5), and the mean absolute error was 0.18 eV (20% of the mean size) in rev-vdW-DF2, 0.33 (37%) in r²SCAN+rVV10, 0.18 (21%) in optB88-vdW and 0.27 (30%) in RPBE. These are too few for a pass.", "A lower arrangement may exist. A fragment that is no step's reactant has seldom had such a start.", "Of 161 random states and tops on covered faces, a search twice as long from another seed found one lower by over 0.1 eV for 29 (18%), by 1.12 eV at most, and only a higher one for 25. It found one for 1 of the 2 that had none.", "In 14 random cases with no spin in the narrower cells, VASP's r²SCAN+rVV10 gave the saddles' heights over their two ends within 0.008 eV of this program's on average (1.0% of their mean size), and 0.04 eV at worst."], "outcome": "The top is a saddle that was converged on DFT's forces, with a negative curvature along its mode. DFT relaxations from its two sides gave the structures before and after it. Those could stop at 0.05 eV/Å, so either may be a shelf and no true minimum.", "top_above_the_reactants_eV": {"covered": {"rev-vdW-DF2": -0.01, "r²SCAN+rVV10": -0.02, "optB88-vdW": -0.01, "RPBE": -0.04, "range": "0.03 eV, of values near zero (0.01 eV without RPBE)"}, "clean": {"rev-vdW-DF2": 0.07, "r²SCAN+rVV10": 0.05, "optB88-vdW": 0.09, "RPBE": 0.07}}, "top_above_the_free_molecule_eV": {"covered": {"rev-vdW-DF2": -0.41, "r²SCAN+rVV10": -0.52, "optB88-vdW": -0.36, "RPBE": -0.22, "range": "0.30 eV, 79% of their mean size (0.16 eV without RPBE)", "signs": "agree"}, "clean": {"rev-vdW-DF2": -0.33, "r²SCAN+rVV10": -0.45, "optB88-vdW": -0.27, "RPBE": -0.14}}, "top_above_the_products_eV": {"covered": {"rev-vdW-DF2": 1.1, "r²SCAN+rVV10": 1.21, "optB88-vdW": 1.09, "RPBE": 1.05, "range": "0.16 eV, 14% of their mean size (0.12 eV without RPBE)"}, "clean": {"rev-vdW-DF2": 1.08, "r²SCAN+rVV10": 1.18, "optB88-vdW": 1.08, "RPBE": 1.02}}, "reaction_energy_eV": {"covered": {"rev-vdW-DF2": -1.11, "r²SCAN+rVV10": -1.22, "optB88-vdW": -1.1, "RPBE": -1.08, "range": "0.14 eV, 12% of their mean size (0.12 eV without RPBE)", "signs": "agree"}, "clean": {"rev-vdW-DF2": -1.01, "r²SCAN+rVV10": -1.13, "optB88-vdW": -0.99, "RPBE": -0.95}}, "rise_of_the_top_from_the_clean_face_eV": {"rev-vdW-DF2": -0.08, "r²SCAN+rVV10": -0.07, "optB88-vdW": -0.09, "RPBE": -0.08, "range": "0.02 eV, of values near zero (0.02 eV without RPBE)", "signs": "agree"}, "entrance": "PET-MAD pressed the molecule through the layer onto the slab and lifted it off in several ways, and DFT relaxed only the highest point of the lowest one or two, with the height of its centre held and springs that keep its bonds from stretching far, which can raise it. A point whose layer then moved by over 0.8 Å is passed over, so the easiest way in may be lower. It lay 4.5 Å from the slab, and at -0.05 eV against the free molecule in rev-vdW-DF2. So no clear barrier over the gas was seen, but the potential may hide one further in.", "rates": {"about": "By transition-state theory, at kT/h over the highest in free energy of the top and the two sides, with no tunnelling, diffusion or count of equivalent paths. Where two fragments meet, a constant is per site, and is to be multiplied by both coverages. The adsorbate's atoms vibrate harmonically on a rigid slab, with imaginary modes and those under 50 cm⁻¹ raised to that, which understates the entropy of what is loosely bound. They leave out the layer's own vibrations and the entropy of its arrangements.", "°C": [200, 300, 400], "forward": "In every method its free energy only falls, so it's at the theory's ceiling of kT/h, about 1e13 per s.", "backward": {"rev-vdW-DF2_zero_point_change_to_the_top_eV": -0.04, "rev-vdW-DF2_prefactor_over_the_top_at_300_°C_per_s": "3.4e+13", "log10_rate_constant_per_s": {"rev-vdW-DF2": [1.7, 4.0, 5.5], "r²SCAN+rVV10": [0.5, 3.0, 4.7], "optB88-vdW": [1.9, 4.1, 5.6], "RPBE": [2.0, 4.2, 5.7], "range": [1.5, 1.2, 1.0], "range_without_RPBE": [1.4, 1.1, 0.9]}}, "from_the_gas": {"about": "Of an ideal gas that is trapped at every collision, and then either leaves or takes this step, on 15 sites a nm². It assumes a free way to where the path begins, which may be a ready hole in the layer, so the real chance may be orders of magnitude lower.", "collisions_per_site_and_s_at_10_Pa": [57000.0, 52000.0, 48000.0], "log10_chance_per_collision_if_the_way_in_is_free": {"rev-vdW-DF2": [0.0, 0.0, 0.0], "r²SCAN+rVV10": [0.0, 0.0, 0.0], "optB88-vdW": [0.0, 0.0, 0.0], "RPBE": [-0.2, -0.3, -0.3], "range": [0.2, 0.3, 0.3], "range_without_RPBE": [0.0, 0.0, 0.0]}}}, "in_rev-vdW-DF2": {"apart": {"H2*": "H to 1 Mo (×2)", "H*": "H to 3 Mo"}, "along_the_path": {"before": {"eV_against_the_top_on_the_structures_mesh": 0.0, "parting_H1–H2_Å": 0.91, "bonded": "H to 1 Mo (×2)"}, "top": {"eV_against_the_top_on_the_structures_mesh": 0.0, "parting_H1–H2_Å": 0.95, "bonded": "H to 1 Mo (×2)"}, "after": {"eV_against_the_top_on_the_structures_mesh": -1.15, "parting_H1–H2_Å": 3.12, "bonded": "H to 3 Mo (×2)"}}, "at_the_top": {"bonds_to_the_slab_Å": {"H1–Mo(s)": [1.85], "H2–Mo(s)": [1.85]}, "own_bonds_Å": {"H1–H2": 0.95}, "bader_charge_e": -0.27, "bader_charges_e": {"H1": -0.13, "H2": -0.14}, "work_function_eV": {"the_layer_alone": 3.48, "with_it": 3.42}, "wavenumbers_cm-1": "68i 159 391 679 1637 1858", "to_the_nearest_spectators_Å": ["H2–H(l) 3.08", "H2–H(l) 3.23", "H2–H(l) 4.08"], "structure_Å": "H1 0.00 0.00 1.70; H2 0.76 -0.58 1.75; Mo(s) 0.28 -0.58 -0.04; H(l) 0.78 -3.64 2.08; H(l) 3.35 -1.70 3.30; H(l) -1.94 -3.63 2.08"}}, "notes": ["Where a top lies below the reactants or the products, the barrier is only the rise to the higher of those."], "doubts": ["Some of these results are doubtful; see the notes after them."], "notes_on_the_results": {"doubts": ["In rev-vdW-DF2 1 of 6 starts of H2* didn't stay as they were. The lowest of those became 2 H*, 1.15 eV below the given state, which may be short-lived.", "On PET-MAD 17 of 40 starts of H2* on the clean face broke up, so it may split as it lands. Its state is only the lowest that stayed whole."]}, "run_times": ["a search for a fragment's layers with the learned potential PET-MAD (136 atoms): 2,316 s on 16 vCPUs (AMD EPYC).", "anneals by molecular dynamics, and relaxations with a learned potential, and not DFT (91 atoms): 99 s on one shared H100.", "relaxations with a learned potential, and not DFT (91 atoms): 2 s on one shared H100.", "rev-vdW-DF2 relaxation of a slab in our DFT code, 5 runs (91 atoms): 59 to 99 s each on 16 vCPUs (AMD EPYC).", "rev-vdW-DF2 single point on a slab in our DFT code, with a search for lower electronic states, 4 runs (91 to 93 atoms): 29 to 574 s each on 16 vCPUs (AMD EPYC, Intel Xeon).", "a search for a fragment's poses with the learned potential PET-MAD (66 atoms): 113 s on 16 vCPUs (AMD EPYC).", "a search for a step's saddles with the learned potential PET-MAD, 2 runs (66 to 93 atoms): 154 to 1,120 s each on 16 vCPUs (AMD EPYC).", "a search for a fragment's poses among spectators with the learned potential PET-MAD (93 atoms): 733 s on 16 vCPUs (Intel Xeon).", "rev-vdW-DF2 search for a saddle and its ends in our DFT code, with the learned potential PET-MAD choosing the steps (93 atoms): 865 s on 16 vCPUs (AMD EPYC).", "r²SCAN+rVV10 single point on a slab in our DFT code, with a search for lower electronic states, 2 runs (91 to 93 atoms): 248 to 415 s each on 16 vCPUs (AMD EPYC, Intel Xeon).", "optB88-vdW single point on a slab in our DFT code, with a search for lower electronic states, 2 runs (91 to 93 atoms): 51 to 137 s each on 16 vCPUs (AMD EPYC, Intel Xeon).", "RPBE single point on a slab in our DFT code, with a search for lower electronic states, 2 runs (91 to 93 atoms): 36 to 111 s each on 16 vCPUs (AMD EPYC, Intel Xeon).", "rev-vdW-DF2 force constants of an adsorbate by finite differences in our DFT code (93 atoms): 179 s on 16 vCPUs (AMD EPYC)."]}